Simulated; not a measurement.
{"formula": "CaVF6", "space_group": "P-1", "property": "relaxed structure and formation energy", "method": {"name": "r²SCAN+U (U = 1 eV on V)", "program": "dft", "known_error": "On oxides and halides with a U in our tests, it missed measured formation enthalpies by 0.03 eV per atom and volumes by 1% on average. Its competing phases and elements may have used any of our builds. Put on one zero, their energies agreed within 0.13 meV per atom in nine of ten, but about one magnetic run in fifty ended in another state."}, "notes": ["The hull is built from a list of measured and predicted phases of these elements, in the same method. Most of those were relaxed by a learned potential and then loosely by DFT, which in a few left the potential's cell as it was.", "The energies of the metals with a U, and of O₂, F₂ and Cl₂, each have a shift that is fitted to measured formation enthalpies.", "In our tests on fluorides of Cr and Co, the method favoured the metal's higher valence by about 0.2 eV per metal atom, which bears on the energy above the hull.", "A label such as F1 counts that element's sites, in the structure's order.", "The crystal's structure is within 0.1 Å of space group R-3.", "The formation energy is relative to fcc Ca, V's fitted energy and F₂'s fitted energy.", "In our tests on five chlorides and bromides, the gap in r²SCAN with a U was up to 1.5 eV too narrow. We have tested no fluoride, whose gap may be several eV too narrow.", "r²SCAN+U can choose the wrong magnetic order, or give one to a crystal that really has none.", "A U can give moments to a compound with one d electron that really has none, as it does the metal SrVO₃, and VO₂, whose ions really pair.", "With a U, an order of the d orbitals can distort a crystal far more than it really does."], "caution": "Some of these results are doubtful; see the notes after them.", "values": {"formation_energy_eV_per_atom": -3.495, "energy_above_hull_meV_per_atom": 0, "band_gap_eV": 1.4, "gap_is_direct": false, "least_direct_gap_eV": 1.45, "density_g_per_cm3": 2.83, "volume_Å3_per_atom": 15.03, "magnetic_order": "ferromagnetic", "kind_of_order_is_decided_in_this_method": false, "net_moment_μB_per_formula_unit": 1.0, "dimensions_of_bonding": 3, "is_polar": false, "nearest_neighbours_Å": {"V–F": 1.84, "Ca–F": 2.24}, "neighbours": {"Ca": "6 F (2 at 2.24, 2 at 2.26 and 2 at 2.27 Å) [CaF₆ octahedron]", "V": "6 F (4 at 1.84 and 2 at 1.86 Å) [VF₆ octahedron]", "F1": "1 V at 1.84 Å and 1 Ca at 2.27 Å", "F2": "1 V at 1.86 Å and 1 Ca at 2.24 Å", "F3": "1 V at 1.84 Å and 1 Ca at 2.26 Å"}, "shortest_distances_of_other_pairs_Å": {"Ca–V": 3.92}, "lowest_mixture_of_other_formulas": [{"formula": "Ca2VF8", "space_group": "C2/m", "share_of_atoms": 0.688, "formation_energy_eV_per_atom": -3.712, "structure_is_by_analogy": true}, {"formula": "VF4", "space_group": "P2_1/c", "share_of_atoms": 0.312, "formation_energy_eV_per_atom": -2.985}], "energy_above_that_mixture_meV_per_atom": -10}, "structure": {"cell": {"a": 5.362, "b": 5.362, "c": 5.699, "alpha": 62.13, "beta": 62.45, "gamma": 60.53}, "sites": [["Ca", "1a", 0, 0, 0], ["V", "1h", 0.5, 0.5, 0.5], ["F", "2i", 0.1669, 0.3909, 0.7204], ["F", "2i", 0.2789, 0.8379, 0.2733], ["F", "2i", 0.3843, 0.7168, 0.7278]], "relaxed_in": "r²SCAN+U (U = 1 eV on V)", "before_relaxation": {"source": "a calculated one from the Materials Project", "space_group": "R-3", "cell": {"a": 5.249, "c": 14.498}, "sites": [["Ca", "3a", 0, 0, 0], ["V", "3b", 0, 0, 0.5], ["F", "18f", 0.0162, 0.2943, 0.5745]]}}, "notes_on_the_results": {"notes": ["DFT reaches this structure both by itself and after a learned potential has taken the relaxation's first steps. No distortion of lower symmetry was looked for, except any that an order of spins or orbitals brings, so the crystal may be unstable against one.", "The lowest orders that were compared lie within 1 meV per magnetic atom of each other, so in this method the crystal would order only below about 10 K, if at all, unless other pairs of spins couple more strongly.", "The crystal's relaxation began in space group R-3 with 8 atoms in the primitive cell, and didn't keep that symmetry.", "Through its 6 F, Ca shares corners with 6 V. Through its 6 F, V shares corners with 6 Ca.", "Another structure of this formula, one from OQMD in space group Fm-3m, lies 4 meV per atom above the crystal, which counts as a tie, and its volume is about 14% larger.", "The magnetic order is undecided, since the lowest states are too close to rank with confidence.", "The gap depends on the order: in r²SCAN+U and on the same k-points, another state, with opposed spins and no net moment, has a gap that is 0.07 eV wider.", "Occupations of the d shells' natural orbitals, out of 1 for each spin, with U = 1 eV on V: V, majority 0.98, 0.30, 0.28, 0.19, 0.18 and minority 0.27, 0.26, 0.16 × 2, 0.12.", "The electrons with a U may settle in several states, and this is the lowest that a search found in this cell. The orbitals with a U have less symmetry than the starting structure, and the atoms were free to follow.", "The band gap is indirect, from the zone-boundary point k = (0, 0, 0.5) to Γ. Both edges of the gap belong to the majority spin. The least direct gap within one spin lies at a point near k = (0.38, 0.11, 0.43). Here k is in the reciprocal axes of the conventional cell."]}, "run_times": {"relaxation_and_ground_state": ["r²SCAN+U single point, 2 runs (8 atoms, spin-polarised): 9 s (4×4×4 k-mesh) and 10 s (98 k-points) on 4 vCPUs (AMD EPYC).", "r²SCAN+U search for the lowest filling of the orbitals, 5 runs (8 atoms, spin-polarised, light settings): from 11 s to 57 s (both of those: 3×3×3 k-mesh) on 4 vCPUs (AMD EPYC), summing to 3.1 min.", "r²SCAN+U single point, 23 runs (8 atoms): from 4 s (100 k-points, light settings) to 18 s (100 k-points, spin-polarised) on 4 vCPUs (AMD EPYC), summing to 4.2 min.", "r²SCAN+U single point, 8 runs (16 atoms, spin-polarised): from 7 s (40 k-points, light settings) to 24 s (196 k-points) on 16 vCPUs (AMD EPYC), summing to 77 s.", "r²SCAN+U relaxation, 2 runs (8 atoms, 4×4×4 k-mesh, spin-polarised): 11 s (4 steps) and 41 s (17 steps) on 4 vCPUs (AMD EPYC).", "r²SCAN+U relaxation, 6 runs (8 atoms, spin-polarised): from 9 s (60 k-points, 4 steps) to 25 s (392 k-points, 2 steps) on 16 vCPUs, summing to 1.8 min.", "r²SCAN+U single point with band energies, 2 runs (8 atoms, 392 k-points, spin-polarised): 13 s (bands at 52 k-points) and 22 s (bands at 260 k-points) on 16 vCPUs (AMD EPYC).", "Together these used 92 vCPU-minutes."]}}